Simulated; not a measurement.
{"formula": "Y4C7", "space_group": "P2_1/c", "property": "lattice thermal conductivity", "of": {"temperature_K": 300}, "method": {"name": "the phonons' Boltzmann equation with three-phonon, four-phonon and isotope scattering, and wave-like tunnelling between branches, on forces from r²SCAN", "program": "The DFT code, phono3py 4.13 and FourPhonon 1.3, with our own scripts for the force constants", "known_error": "In our test of r²SCAN near 300 K on 44 crystals that are bonded in three dimensions, it lay typically 13% above single crystals' measured values and 50% above polycrystals', and one in ten was off by a factor of 2."}, "notes": ["The conductivity is a mean over directions, for the perfect lattice as it is at 0 K, whether or not that survives to this temperature.", "The force constants were fitted to the forces in 70 randomly displaced supercells, with Born charges found by perturbation theory with r²SCAN.", "The strongest bonds set the cubic forces' share, which says little of a loosely held atom.", "The carriers' medians are weighted by the heat that each mode carries, and that of the free path needn't be the product of the other two. These medians follow whichever modes still carry the heat, so more scattering can raise them.", "The carriers' speed along a direction is only its part that way, and the figures that name no direction are of the mean.", "Branches are counted from the lowest at each wavevector.", "The phonons' mesh has 99 wavevectors, and a listed mode's share of the heat is that of all its equivalent wavevectors together. The modes nearest Γ also stand for the longer waves that the mesh misses, so their shares, and those of the lowest frequencies, depend on the mesh.", "Tunnelling between branches is in the conductivity, and is left out of the shares of the heat and of the medians.", "An element's sites are numbered in the order in which the structure lists them.", "Wavevectors q are in the reciprocal axes of the conventional cell.", "The remaining notes are on the crystal's structure and ground state.", "In an intermetallic compound, boride, carbide or silicide of a transition metal, the gap in r²SCAN can be too wide as well as too narrow."], "structure": {"cell": {"a": 3.708, "b": 12.607, "c": 13.778, "beta": 98.74}, "sites": [["Y", "4e", 0.1247, 0.0392, 0.3817], ["Y", "4e", 0.1326, 0.1959, 0.7896], ["Y", "4e", 0.2642, 0.7373, 0.4924], ["Y", "4e", 0.3008, 0.015, 0.1077], ["C", "4e", 0.1674, 0.6405, 0.3243], ["C", "4e", 0.2084, 0.1169, 0.95], ["C", "4e", 0.2456, 0.1101, 0.5484], ["C", "4e", 0.3033, 0.6515, 0.243], ["C", "4e", 0.3749, 0.671, 0.1521], ["C", "4e", 0.4099, 0.5837, 0.7714], ["C", "4e", 0.4147, 0.1043, 0.6396]], "relaxed_in": "r²SCAN", "starting_structure": "a calculated one from the Materials Project"}, "values": {"conductivity_W_per_m_K": 5.0, "conductivity_by_axis_W_per_m_K": {"a": 8.2, "b": 3.0, "c": 4.0}, "principal_conductivities_W_per_m_K": [3.0, 3.8, 8.2], "isotopically_pure_conductivity_W_per_m_K": 5.0, "conductivity_in_100_nm_grains_W_per_m_K": 3.3, "conductivity_by_axis_within_one_100_nm_grain_W_per_m_K": {"a": 5.7, "b": 2.0, "c": 2.4}, "frequency_below_which_heat_is_carried_in_100_nm_grains_cm-1": {"50%": 81, "90%": 173}, "percent_of_heat_by_the_lowest_three_branches_in_100_nm_grains": 43, "lattice_thermal_diffusivity_mm2_per_s": 2.4, "isochoric_heat_capacity_MJ_per_m3_K": 2.06, "heat_carriers": {"median_free_path_nm": 41, "median_speed_km_per_s": 3.1, "median_lifetime_ps": 14, "percent_of_heat_capacity_that_carries_half_the_heat": 0.7}, "heat_carriers_along_the_best_direction": {"median_speed_km_per_s": 2.1, "median_lifetime_ps": 9.2, "percent_of_heat_capacity_that_carries_half_the_heat": 1.0}, "heat_carriers_along_the_worst_direction": {"median_speed_km_per_s": 2.2, "median_lifetime_ps": 18, "percent_of_heat_capacity_that_carries_half_the_heat": 0.23}, "frequency_below_which_heat_is_carried_cm-1": {"50%": 65, "90%": 147}, "percent_of_heat_by_frequency_cm-1": {"0 to 40": 14, "40 to 60": 34, "60 to 80": 16, "80 to 100": 10, "100 to 120": 10, "120 to 140": 5, "140 to 160": 3, "160 to 180": 2, "180 to 200": 2, "over 200": 5}, "percent_of_heat_by_branch": {"1": 21, "2": 22, "3": 11, "4": 5, "5": 12, "6": 2, "7 to 132": 26}, "modes_that_carry_the_most_heat": [{"branch": 3, "at": "q = (1/11, 0, 0)", "equivalent_wavevectors": 2, "frequency_cm-1": 53, "speed_km_per_s": 6.2, "lifetime_ps": 33, "percent_of_heat": 6.4}, {"branch": 2, "at": "q = (1/11, 1/3, 0)", "equivalent_wavevectors": 4, "frequency_cm-1": 45, "speed_km_per_s": 3.4, "lifetime_ps": 39, "percent_of_heat": 4.2}, {"branch": 5, "at": "q = (0, 0, 1/3)", "equivalent_wavevectors": 2, "frequency_cm-1": 57, "speed_km_per_s": 5.9, "lifetime_ps": 20, "percent_of_heat": 3.7}, {"branch": 5, "at": "q = (1/11, 0, −1/3)", "equivalent_wavevectors": 2, "frequency_cm-1": 71, "speed_km_per_s": 5.9, "lifetime_ps": 20, "percent_of_heat": 3.5}, {"branch": 2, "at": "q = (1/11, 1/3, −1/3)", "equivalent_wavevectors": 4, "frequency_cm-1": 51, "speed_km_per_s": 3.3, "lifetime_ps": 29, "percent_of_heat": 2.8}, {"branch": 1, "at": "q = (1/11, 0, 0)", "equivalent_wavevectors": 2, "frequency_cm-1": 32, "speed_km_per_s": 3.7, "lifetime_ps": 39, "percent_of_heat": 2.8}, {"branch": 2, "at": "q = (0, 0, 1/3)", "equivalent_wavevectors": 2, "frequency_cm-1": 30, "speed_km_per_s": 3.6, "lifetime_ps": 37, "percent_of_heat": 2.6}, {"branch": 1, "at": "q = (1/11, 1/3, 0)", "equivalent_wavevectors": 4, "frequency_cm-1": 42, "speed_km_per_s": 3.3, "lifetime_ps": 26, "percent_of_heat": 2.6}], "heat_capacity_weighted_anharmonic_linewidth_percent_of_frequency": 1.4, "cubic_forces_at_classical_thermal_displacements_percent_of_harmonic": 15, "four_phonon_percent_of_heat_carrying_phonons_scattering": 6, "tunnelling_percent_of_conductivity": 6}, "ground_state": {"method": "r²SCAN", "program": "dft", "energy_above_hull_meV_per_atom": 0, "magnetic_order": "none"}, "notes_on_the_results": {"notes": ["The direction of the lowest principal value lies along b.", "The conductivity would be 6% higher without four-phonon scattering, and 1% lower in the relaxation-time approximation.", "Our own correction for the longest sound waves, which phono3py's mesh samples poorly, gives 18% of the conductivity.", "The grains' walls are taken to scatter every phonon. The conductivity in grains includes 0.33 W/(m K) of tunnelling, which was calculated again with the walls' scattering added to the modes' widths. The values by axis within one grain include tunnelling.", "Tunnelling isn't calculated again for the mean values without four-phonon scattering and with one isotope of each element, but is held at 0.32 W/(m K).", "By the fitted force constants, the lowest optical mode at Γ is 63 cm⁻¹, with 90% of its kinetic energy on Y (32% on Y1 and 27% on Y4); and the lowest mode of the waves that double the cell, at q = (0, 1/2, 0), is 40 cm⁻¹, moving the atoms mostly along c, with 83% of its kinetic energy on Y (26% on Y1 and 20% on Y2) and 17% on C. A mode can be low because its atoms are heavy, so these shares needn't show which atom is held most loosely.", "A separate calculation of its harmonic spectrum, by frozen waves, found no imaginary mode at its own wavevectors."]}, "run_times": {"this_property": ["Drawing of randomly displaced supercells: 6 s on 4 vCPUs (AMD EPYC).", "r²SCAN single point, 27 runs: from 47 s (132 atoms, 5 k-points) to 4.2 min (132 atoms, 2×2×2 k-mesh) on 4 vCPUs, summing to 54 min.", "r²SCAN single point, 8 runs: from 3 s (220 atoms, 2 k-points) to 4 s (220 atoms, 2×2×2 k-mesh) on one H100 GPU, summing to 28 s.", "r²SCAN single point, 39 runs: from 23 s (132 atoms, 5 k-points) to 2.3 min (176 atoms, 2×2×2 k-mesh) on 16 vCPUs, summing to 45 min.", "r²SCAN DFPT permittivity and Born charges with their ground state (44 atoms, 40 k-points, further k-points of its own for the field's response): 3.6 min on 16 vCPUs (AMD EPYC).", "phono3py and FourPhonon, phonon Boltzmann transport with three-phonon scattering and randomly sampled four-phonon processes, after a fit of force constants to given forces (44 atoms, 99 three-phonon q-points): 28 min on 16 vCPUs (AMD EPYC).", "Together these used 24 vCPU-hours and 28 s of an H100."]}}